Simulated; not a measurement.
{"formula": "Ag5Sb4", "space_group": "I4/mmm", "property": "Bader charges", "method": {"name": "r²SCAN, with Bader's analysis of the density", "program": "our DFT code", "known_error": "In our tests on over 100 crystals, our DFT code's and VASP's mean charges of an element differed by 0.01 e in the median, and by about 0.3 e at most, in perchlorates, where our DFT code's match a calculation with all the electrons."}, "notes": ["Sites are numbered by element in the order of the structure's list, and are given only where an element's atoms differ by 0.05 e or more.", "A Bader charge is not an oxidation state: in a salt it's usually smaller, and in an alloy it also counts how the atoms share the space.", "Our own script averages the atoms' charges, and gives any maximum of the density on a bond between two like atoms of a non-metal or metalloid to those atoms.", "Electrons between the atoms, as in an electride, count as an atom's unless the density has a maximum there.", "The values leave out spin–orbit coupling."], "values": {"mean_charges_e": {"Ag": -0.03, "Sb": 0.04}, "charges_of_unlike_sites_e": {"Ag1": -0.08, "Ag2": -0.02}, "mean_basin_volumes_Å3": {"Ag": 18.8, "Sb": 25.9}}, "structure": {"cell": {"a": 9.494, "c": 4.381}, "sites": [["Ag", "2a", 0, 0, 0], ["Ag", "8h", 0.3407, 0.3407, 0], ["Sb", "8i", 0.2995, 0, 0]], "relaxed_in": "r²SCAN", "starting_structure": "a calculated one from the Alexandria database"}, "ground_state": {"method": "r²SCAN", "program": "our DFT code", "energy_above_hull_meV_per_atom": 145, "magnetic_order": "none"}, "run_times": {"this_property": ["Our DFT code, r²SCAN single point with Bader charges (9 atoms, 648 k-points): 53 s on 4 vCPUs (Intel Xeon)."]}}